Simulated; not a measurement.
{"formula": "Si3As4", "space_group": "P-43m", "property": "Pockels effect", "method": {"name": "r²SCAN perturbation theory for χ⁽²⁾, the Raman tensors, the Born charges and the vibrations at Γ, in a clamped cell at 0 K and at low optical frequency", "program": "The DFT code, with our own scripts for combining those by Veithen, Gonze and Ghosez's formula", "known_error": "In our tests on three crystals whose gaps in r²SCAN are under 1.5 eV, CdSe's r was 0.9 times the measured one, GaAs's 1.4 times, and CuCl's had the wrong sign."}, "notes": ["r is in Voigt's notation, with x, y and z along a, b and c. Symmetry gives the entries that aren't listed, and all change sign in the inverted crystal.", "Each largest value is over all polarisations of the light and directions of the field. The field's sense, which isn't given, is the one that makes r positive, and its parts' signs follow that.", "A field E changes the refractive index n by −n³rE/2.", "A direction in square brackets is a lattice vector's."], "structure": {"cell": {"a": 5.328}, "sites": [["Si", "3c", 0, 0.5, 0.5], ["As", "4e", 0.224, 0.224, 0.224]], "relaxed_in": "r²SCAN", "starting_structure": "a calculated one from the Materials Project"}, "values": {"largest_r_pm_per_V": 4.32, "largest_n3r_pm_per_V": 212, "largest_n3r_over_the_permittivity_along_the_field_pm_per_V": 14.6, "of_the_largest_r": {"light_polarised": "along [111]", "field": "along [111]", "electrons_part_pm_per_V": 4.7, "ions_part_pm_per_V": -0.38, "clamped_permittivity_along_the_field": 14.5, "vibrations_that_give_most": [{"frequency_cm-1": 329, "part_pm_per_V": -0.68, "kinetic_energy": "81% on Si and 19% on As"}, {"frequency_cm-1": 132, "part_pm_per_V": 0.33, "kinetic_energy": "90% on As"}]}, "r_pm_per_V": {"r41": -3.74}, "electrons_parts_pm_per_V": {"r41": -4.07}, "ions_parts_pm_per_V": {"r41": 0.33}, "refractive_index": 3.661}, "ground_state": {"method": "r²SCAN", "program": "dft", "energy_above_hull_meV_per_atom": 68, "magnetic_order": "none"}, "notes_on_the_results": {"notes": ["The electrons' response keeps r²SCAN's own gap, which is about 0.7 eV on its k-mesh, though a mesh can miss the band edges. The cell is clamped, as above its acoustic resonances, so the part that a piezoelectric strain adds is left out.", "The product n³r is largest for about the same light and field as r.", "The ratio of n³r to the clamped permittivity along the field is largest for about the same light and field as r.", "The remaining notes are on the crystal's structure and ground state.", "At its size, the gap in r²SCAN is typically 20 to 40% too narrow, by our tests, and can be under half the real one."]}, "run_times": {"this_property": ["r²SCAN DFPT Raman tensors and χ⁽²⁾ with their ground state (7 atoms, 5×5×5 k-mesh, 13×13×13 k-mesh for the density and further k-points of its own for the field's response): 2.6 min on 16 vCPUs (Intel Xeon).", "r²SCAN DFPT Γ-point phonons, permittivity and Born charges with their ground state (7 atoms, 256 k-points, 2,048-point k-mesh for the density and further k-points of its own for the field's response): 41 s on 16 vCPUs (Intel Xeon).", "Together these used 52 vCPU-minutes."]}}